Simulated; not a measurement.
{"formula": "BaLa2FeS5", "space_group": "I4/mcm", "property": "Bader charges", "method": {"name": "r²SCAN, with Bader's analysis of the density", "program": "our DFT code", "known_error": "In our tests on over 100 crystals, our DFT code's and VASP's mean charges of an element differed by 0.01 e in the median, and by about 0.3 e at most, in perchlorates, where our DFT code's match a calculation with all the electrons."}, "notes": ["A Bader charge is not an oxidation state: in a salt it's usually smaller, and in an alloy it also counts how the atoms share the space.", "Our own script averages the atoms' charges, and gives any maximum of the density on a bond between two like atoms of a non-metal or metalloid to those atoms.", "The remaining notes are on the crystal's structure and ground state.", "r²SCAN can choose the wrong magnetic order, or give one to a crystal that really has none."], "caution": "The crystal's structure or ground state is in some doubt; see the notes after the results.", "structure": {"cell": {"a": 8.011, "c": 13.514}, "sites": [["Ba", "4a", 0, 0, 0.25], ["La", "8h", 0.1625, 0.6625, 0], ["Fe", "4b", 0, 0.5, 0.25], ["S", "4c", 0, 0, 0], ["S", "16l", 0.1487, 0.6487, 0.3624]], "relaxed_in": "r²SCAN", "starting_structure": "a calculated one from the Materials Project"}, "values": {"mean_charges_e": {"Ba": 1.53, "La": 1.88, "Fe": 1.04, "S": -1.27}, "mean_basin_volumes_Å3": {"Ba": 26.4, "La": 20.4, "Fe": 12.4, "S": 27.5}}, "ground_state": {"method": "r²SCAN", "program": "our DFT code", "energy_above_hull_meV_per_atom": 1, "magnetic_order": "antiferromagnetic"}, "notes_on_the_results": {"notes": ["The remaining notes are on the crystal's structure and ground state.", "Calculated moments can open a gap as narrow as this crystal's in one that is really a metal, as r²SCAN's do in TaSe₂, though a real gap may also be wider."]}, "run_times": {"this_property": ["Our DFT code, r²SCAN single point with Bader charges (36 atoms, 108 k-points, spin-polarised): 84 s on 16 vCPUs (Intel Xeon)."]}}